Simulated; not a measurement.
{"formula": "Sc2Fe3Si5", "space_group": "P4/mnc", "property": "Bader charges", "method": {"name": "r²SCAN, with Bader's analysis of the density", "program": "our DFT code", "known_error": "In our tests on over 100 crystals, our DFT code's and VASP's mean charges of an element differed by 0.01 e in the median, and by about 0.3 e at most, in perchlorates, where our DFT code's match a calculation with all the electrons."}, "notes": ["Sites are numbered by element in the order of the structure's list, and are given only where an element's atoms differ by 0.05 e or more.", "A Bader charge is not an oxidation state: in a salt it's usually smaller, and in an alloy it also counts how the atoms share the space.", "Our own script averages the atoms' charges, and gives any maximum of the density on a bond between two like atoms of a non-metal or metalloid to those atoms.", "Electrons between the atoms, as in an electride, count as an atom's unless the density has a maximum there."], "caution": "The crystal's structure or ground state is in some doubt; see the notes after the results.", "structure": {"cell": {"a": 10.092, "c": 5.244}, "sites": [["Sc", "8h", 0.069, 0.2367, 0], ["Fe", "4d", 0, 0.5, 0.25], ["Fe", "8h", 0.3564, 0.623, 0], ["Si", "4e", 0, 0, 0.2492], ["Si", "8g", 0.1775, 0.6775, 0.25], ["Si", "8h", 0.1812, 0.4732, 0]], "relaxed_in": "r²SCAN", "starting_structure": "a calculated one from the Materials Project"}, "values": {"mean_charges_e": {"Sc": 1.55, "Fe": -0.55, "Si": -0.29}, "charges_of_unlike_sites_e": {"Fe1": -0.5, "Fe2": -0.57, "Si1": -0.5, "Si2": -0.32, "Si3": -0.16}, "mean_basin_volumes_Å3": {"Sc": 10.4, "Fe": 12.7, "Si": 14.9}}, "ground_state": {"method": "r²SCAN", "program": "our DFT code", "energy_above_hull_meV_per_atom": 0, "magnetic_order": "antiferromagnetic", "kind_of_order_is_decided_in_this_method": false}, "notes_on_the_results": {"notes": ["The remaining notes are on the crystal's structure and ground state.", "The magnetic order is undecided, since the lowest states are too close to rank with confidence. DFT often gives a metal weak moments that the real one lacks, so this one's may not be real."]}, "run_times": {"this_property": ["Our DFT code, r²SCAN single point with Bader charges (40 atoms, 160 k-points, spin-polarised): 3.6 min on 16 vCPUs (AMD EPYC)."]}}